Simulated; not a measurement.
{"subject": "Diffusion of one Ti adatom at a close-packed step of Pt(100)", "series": ["Adatoms at a close-packed step of Pt(100), in which the adatom changes", "Ti adatoms at a close-packed step of metals' fcc (100) faces, in which the substrate's metal changes"], "substrate": "The cell has Pt₈₀ and one adatom, in 11.10 × 12.72 Å at 84°, and is 23.7 Å high. It was cut from the fcc crystal (a = 3.926 Å in r²SCAN+rVV10), with close-packed rows along x, and its lowest 40 atoms are held. The slab is the vicinal (9 1 1) face, whose straight steps have no kinks and lie only four or five rows apart. The clean slab was relaxed in each semilocal method, also from one random shake, which found nothing lower by over 0.02 eV. No other reconstruction was tried, whatever the real face does.", "method": {"r²SCAN+rVV10": "Plane-wave PAW in the DFT code, with a cutoff of 570 eV (the middle of a smooth one), 3 × 3 k-points centred on Γ, Gaussian smearing of 0.15 eV extrapolated to zero, and a dipole correction. Sites and saddles were run without spin, unless a test of each found a lower magnetic state. Each site and saddle is converged to 0.03 eV/Å on DFT's own forces, and each saddle's DFT curvature along its path is negative or nearly zero, unless a doubt says otherwise. Forces had an SCF tolerance of 1e-6 eV an atom, which is looser than the default. Each energy had the default, and the program's search for lower electronic states.", "PBEsol": "Converged in the same way at its own lattice constant (-0.2%), with a cutoff of 420 eV. Its points began at r²SCAN+rVV10's, and it had no search of its own for other sites or paths.", "RPBE": "Converged in the same way at its own lattice constant (+1.7%), with a cutoff of 420 eV. Its points began at r²SCAN+rVV10's, and it had no search of its own for other sites or paths.", "search": "The learned potential PET-MAD-S v1.6.0 and then PET-OMAD-S v1.0.0, corrected to this case's 29 r²SCAN+rVV10 points, proposed the structures. From 25 unlike places it found 4 sites and traced 6 paths between sites, and 1 exchange with one surface atom, of which DFT followed the lowest if it came within about 0.6 eV of the hops. Every energy here is DFT's, but which sites a saddle joins, and the stability of each point in other directions, rest on that corrected potential.", "left_out": "The energies have no zero-point or thermal part, and no spin–orbit coupling. The cell is neutral, and the surface has no defects but those named."}, "known_errors": ["Against 5 measured barriers along steps, r²SCAN+rVV10's median error is 35% (0.27 eV), and against 10 measured Ehrlich–Schwoebel barriers it is 0.15 eV (120% of their mean size), with 0.68 eV the worst. PBEsol's are 39% and 136%, and RPBE's 30% and 98%. Always guessing the median measured value would err by 18% and 0.05 eV (44%), so both miss our marks. It was noticed afterwards that one measured descent probably counts from a trap at the step's brink. Counted so, r²SCAN+rVV10's median error falls to 0.10 eV (85%), which still misses. Real steps have kinks, at which descent can be easier. On flat faces, mostly of metals, r²SCAN+rVV10's barriers have a median error of 26% against 87 measurements, which misses our mark of 20%.", "Against 26 measured adsorption energies of metal atoms, nearly all on metals, r²SCAN+rVV10's median error is 26% (0.53 eV; always guessing the measured median gives 15%), and it binds too strongly in 21. That misses our mark of 10%.", "A harder search from other starts, begun on another potential, was made for 7 random cases of this sort (1 slower one had not ended, and may do worse). It changed none of 27 barriers by over 0.03 eV, and 1 more had a value in only one of the searches. Rearranged structures are only met by chance, and it met one over 0.1 eV below the usual search's lowest in none of those cases.", "In 4 random cases at steps, one more layer with a finer k-mesh and more vacuum changed barriers by a mean of 0.02 eV (4% of their mean size) and at most 0.05 eV, and adsorption energies by a mean of 0.01 eV (1% or less of their mean size) and at most 0.01 eV. It changed one case's Ehrlich–Schwoebel barriers by more, from +0.09 to -0.06 eV by a hop, and from -0.07 to -0.16 by exchange. Wider terraces weren't tried. "], "meanings": "An adsorption energy is from the clean slab and the free atom, and is negative where the atom binds. The terrace's hop runs along the step, between the first and second rows behind the edge's own. A barrier for descending counts from the lowest site at the brink, or from the terrace's if the brink has none. An Ehrlich–Schwoebel barrier is the descent's saddle less that of the terrace's hop. In an exchange the adatom takes the place of an atom of the edge, and pushes it out to the step's foot. Exchange on the terrace and along the foot isn't covered, though on some (100) faces it is the terrace's easier move.", "doubts": ["Some of these results are doubtful; see the notes after them."], "energies_eV": {"barrier for hopping on the terrace": {"r²SCAN+rVV10": 1.419, "PBEsol": 1.361, "RPBE": 1.293}, "barrier for hopping along the step's foot": {"r²SCAN+rVV10": 0.953, "PBEsol": 0.962, "RPBE": 0.874}, "barrier for descending by a hop": {"r²SCAN+rVV10": 1.578, "PBEsol": 1.554, "RPBE": 1.43}, "Ehrlich–Schwoebel barrier, by a hop": {"RPBE": 0.418}, "barrier for descending by exchange": {"r²SCAN+rVV10": 0.386, "PBEsol": 0.465, "RPBE": 0.271}, "Ehrlich–Schwoebel barrier, by exchange": {"RPBE": -0.741}, "adsorption energy at the step's foot": {"r²SCAN+rVV10": -7.918, "PBEsol": -8.627, "RPBE": -7.386}, "adsorption energy in the rearranged structure": {"r²SCAN+rVV10": -8.061}}, "agreement_between_methods": ["The barrier for hopping along the step's foot spans 0.088 eV among these 3 methods, or 9% of their mean size.", "The adsorption energy at the step's foot spans 1.241 eV among these 3 methods, or 16% of their mean size.", "Of descent by a hop and descent by exchange, descent by exchange is lower in r²SCAN+rVV10, PBEsol and RPBE.", "They agree on the sign of each energy that more than one of them gives."], "rates_per_second": {"about": "At 25, 100, 250 and 400 °C, for crossing one copy of that saddle from the site that its barrier counts from, by transition-state theory with no tunnelling or recrossing. Every method takes r²SCAN+rVV10's prefactors, which treat the adatom alone, on a held slab, as a quantum harmonic oscillator. The prefactors haven't been checked against measurements, and an error of 0.1 eV in a barrier changes a rate 49-fold at 25 °C and 5.6-fold at 400 °C.", "hopping on the terrace": {"prefactor": "3.9e12, 3.9e12, 3.9e12, 3.9e12 (from vibrations of 5.8, 5.9 and 8.2 THz at the site, and 7.6 and 9.4 THz across the saddle)", "r²SCAN+rVV10": "4.0e-12, 2.7e-7, 8.4e-2, 9.4e1", "PBEsol": "3.9e-11, 1.6e-6, 3.0e-1, 2.5e2", "RPBE": "5.4e-10, 1.3e-5, 1.4e0, 8.2e2", "fastest_over_slowest": "1.3e2, 50, 16, 8.8"}, "hopping along the step's foot": {"prefactor": "6.3e12, 6.3e12, 6.2e12, 6.2e12 (from vibrations of 5.5, 5.8 and 8.1 THz at the site, and 4.8 and 8.8 THz across the saddle)", "r²SCAN+rVV10": "4.9e-4, 8.4e-1, 4.1e3, 4.5e5", "PBEsol": "3.5e-4, 6.4e-1, 3.4e3, 3.9e5", "RPBE": "1.1e-2, 9.8e0, 2.4e4, 1.8e6", "fastest_over_slowest": "31, 15, 7, 4.6"}, "descending by a hop": {"prefactor": "3.6e12, 3.6e12, 3.6e12, 3.6e12 (from vibrations of 5.4, 5.8 and 8.3 THz at the site, and 7.8 and 9.3 THz across the saddle)", "r²SCAN+rVV10": "7.5e-15, 1.7e-9, 2.3e-3, 5.5e0", "PBEsol": "1.9e-14, 3.7e-9, 3.8e-3, 8.3e0", "RPBE": "2.4e-12, 1.7e-7, 6.0e-2, 7.1e1", "fastest_over_slowest": "3.2e2, 1.0e2, 27, 13"}, "descending by exchange": {"prefactor": "3.9e12, 3.9e12, 3.9e12, 3.9e12 (assumed to be that for hopping on the terrace, so these rates may be tenfold off or more)", "r²SCAN+rVV10": "1.2e6, 2.4e7, 7.5e8, 5.1e9", "PBEsol": "5.4e4, 2.1e6, 1.3e8, 1.3e9", "RPBE": "1.0e8, 8.6e8, 9.6e9, 3.7e10", "fastest_over_slowest": "1.9e3, 4.2e2, 74, 28"}}, "sites_and_saddles_in_r²SCAN+rVV10": {"terrace site": {"nearest_neighbours_A": "2 Pt at 2.41, 2 Pt at 2.42", "distance_beyond_the_edge's_row_A": -4.09, "height_over_the_edge's_row_A": 1.6, "most_displaced_atom_of_the_slab": "Pt, by 0.19 Å", "adatom's_Bader_charge_e": 1.52, "adatom's_Hirshfeld_moment_muB": 0.0, "change_in_the_work_function_eV": -0.75, "atoms_around_the_adatom_A": "Ti 0.00 0.00 0.00; Pt 1.44 -1.22 -1.50; Pt -1.44 -1.22 -1.50; Pt 1.42 1.60 -1.13; Pt -1.42 1.60 -1.13; Pt 0.00 0.47 -3.30"}, "saddle on the terrace": {"energy_over_the_terrace_site_eV": 1.419, "nearest_neighbours_A": "2 Pt at 2.23", "distance_beyond_the_edge's_row_A": -4.08, "height_over_the_edge's_row_A": 1.73, "most_displaced_atom_of_the_slab": "Pt, by 0.24 Å", "adatom's_Bader_charge_e": 1.43, "adatom's_Hirshfeld_moment_muB": 0.0, "change_in_the_work_function_eV": -0.87, "adatom's_rough_share_of_the_motion_along_the_path": 0.92, "atoms_around_the_adatom_A": "Ti 0.00 0.00 0.00; Pt 0.00 1.80 -1.32; Pt 0.00 -1.35 -1.77; Pt -2.74 -1.15 -1.72; Pt 2.75 -1.15 -1.73; Pt 2.75 1.58 -1.36; Pt -2.75 1.59 -1.37; Pt -1.35 0.49 -3.44; Pt 1.36 0.48 -3.44"}, "site at the brink": {"energy_over_the_terrace_site_eV": 0.344, "nearest_neighbours_A": "2 Pt at 2.40, 1 Pt at 2.44, 1 Pt at 2.45", "distance_beyond_the_edge's_row_A": -1.38, "height_over_the_edge's_row_A": 1.57, "most_displaced_atom_of_the_slab": "Pt, by 0.23 Å", "adatom's_Bader_charge_e": 1.5, "adatom's_Hirshfeld_moment_muB": 0.0, "change_in_the_work_function_eV": -0.82, "atoms_around_the_adatom_A": "Ti 0.00 0.00 0.00; Pt -1.44 -1.20 -1.49; Pt 1.44 -1.20 -1.49; Pt 1.41 1.57 -1.24; Pt -1.41 1.57 -1.24; Pt 0.00 0.57 -3.34"}, "saddle of the descent by a hop": {"energy_over_the_terrace_site_eV": 1.922, "nearest_neighbours_A": "2 Pt at 2.22", "distance_beyond_the_edge's_row_A": 0.47, "height_over_the_edge's_row_A": 1.59, "most_displaced_atom_of_the_slab": "Pt, by 0.25 Å", "adatom's_Bader_charge_e": 1.37, "adatom's_Hirshfeld_moment_muB": 0.0, "change_in_the_work_function_eV": -1.14, "adatom's_rough_share_of_the_motion_along_the_path": 0.91, "atoms_around_the_adatom_A": "Ti 0.00 0.00 0.00; Pt -1.60 -0.23 -1.52; Pt 1.60 -0.23 -1.52; Pt 0.00 1.62 -2.83; Pt 0.00 -1.15 -3.58; Pt -1.39 -2.91 -1.97; Pt 1.39 -2.91 -1.97"}, "saddle of the descent by exchange": {"energy_over_the_terrace_site_eV": 0.731, "nearest_neighbours_A": "1 Pt at 2.28, 1 Pt at 2.36, 1 Pt at 2.44, 1 Pt at 2.59, 1 Pt at 2.73", "distance_beyond_the_edge's_row_A": -1.05, "height_over_the_edge's_row_A": 1.02, "most_displaced_atom_of_the_slab": "Pt, by 0.90 Å", "adatom's_Bader_charge_e": 1.54, "adatom's_Hirshfeld_moment_muB": 0.0, "change_in_the_work_function_eV": -0.41, "adatom's_rough_share_of_the_motion_along_the_path": 0.38, "atoms_around_the_adatom_A": "Ti 0.00 0.00 0.00; Pt -1.24 1.89 -0.33; Pt -1.14 -1.76 -1.08; Pt 1.97 1.23 -0.76; Pt 1.78 -1.54 -1.08; Pt 0.35 0.20 -2.70; Pt -2.30 0.18 -2.73; Pt 0.42 2.97 -2.17; Pt -3.78 1.25 -0.80; Pt 0.38 -2.59 -3.24"}, "site at the step's foot": {"nearest_neighbours_A": "4 Pt at 2.45, 1 Pt at 2.79", "distance_beyond_the_edge's_row_A": 2.9, "height_over_the_edge's_row_A": -0.15, "most_displaced_atom_of_the_slab": "Pt, by 0.22 Å", "adatom's_Bader_charge_e": 1.57, "adatom's_Hirshfeld_moment_muB": 0.0, "change_in_the_work_function_eV": -0.45, "atoms_around_the_adatom_A": "Ti 0.00 0.00 0.00; Pt -1.46 -1.04 -1.66; Pt 1.47 -1.04 -1.66; Pt -1.41 1.64 -1.15; Pt 1.41 1.64 -1.15; Pt 0.00 -2.78 -0.24; Pt 0.00 0.47 -3.47; Pt -2.81 -2.91 -0.26; Pt 2.81 -2.91 -0.26"}, "saddle along the step's foot": {"energy_over_the_terrace_site_eV": 0.607, "nearest_neighbours_A": "1 Pt at 2.31, 1 Pt at 2.48, 1 Pt at 2.56, 1 Pt at 2.61", "distance_beyond_the_edge's_row_A": 2.26, "height_over_the_edge's_row_A": 0.22, "most_displaced_atom_of_the_slab": "Pt, by 0.36 Å", "adatom's_Bader_charge_e": 1.56, "adatom's_Hirshfeld_moment_muB": 0.0, "change_in_the_work_function_eV": -0.44, "adatom's_rough_share_of_the_motion_along_the_path": 0.85, "atoms_around_the_adatom_A": "Ti 0.00 0.00 0.00; Pt -0.27 -0.40 -2.26; Pt 1.19 -2.13 -0.44; Pt -0.26 2.17 -1.34; Pt -1.60 -2.02 -0.46; Pt 2.52 -0.28 -1.82; Pt -3.07 -0.31 -1.92; Pt 2.47 2.35 -1.59; Pt -0.26 -3.20 -2.57; Pt -3.01 2.33 -1.63; Pt 1.16 1.20 -3.80"}, "rearranged structure": {"energy_over_the_terrace_site_eV": -0.49, "nearest_neighbours_A": "1 Pt at 2.42, 1 Pt at 2.51, 1 Pt at 2.66, 1 Pt at 2.69, 1 Pt at 2.71, 1 Pt at 2.72, 1 Pt at 2.73, 1 Pt at 2.89", "distance_beyond_the_edge's_row_A": 4.22, "height_over_the_edge's_row_A": -1.72, "most_displaced_atom_of_the_slab": "Pt, by 2.37 Å, with its neighbours 1 Ti at 2.42, 2 Pt at 2.61 Å", "adatom's_Bader_charge_e": 1.69, "adatom's_Hirshfeld_moment_muB": 0.0, "change_in_the_work_function_eV": -0.22, "atoms_around_the_adatom_A": "Ti 0.00 0.00 0.00; Pt -1.30 1.06 1.75; Pt -0.05 -2.50 -0.21; Pt 2.65 0.08 -0.01; Pt 1.28 1.61 -1.73; Pt 1.31 -1.08 -2.12; Pt -1.42 -1.07 -2.06; Pt -1.41 1.60 -1.71; Pt 0.01 2.87 0.40; Pt -2.98 0.05 0.03; Pt 2.71 -2.56 -0.27; Pt -2.83 -2.57 -0.27; Pt 2.74 2.76 0.35; Pt -0.05 0.58 -3.91; Pt -2.87 2.79 0.36"}}, "clean_surface": {"work_function_eV": {"r²SCAN+rVV10": 5.72, "PBEsol": 5.71, "RPBE": 5.43}}, "free_atom": {"moment_muB": {"r²SCAN+rVV10": 4.0, "PBEsol": 4.0, "RPBE": 3.7}, "note": "Each is that method's lowest state, while the real atom has 2 unpaired electrons (by ASE's table)."}, "notes_on_the_results": {"doubts": ["The search met a structure in which the atom has gone beneath the surface, or displaced or reacted with its atoms, and which is 0.14 eV lower in r²SCAN+rVV10. So any barriers are those of a metastable adatom, and the barrier to that structure, which wasn't calculated, may be lower.", "For the terrace site, saddle on the terrace, site at the brink, saddle of the descent by a hop, saddle of the descent by exchange, rearranged structure and clean slab, the program warned in r²SCAN+rVV10 that it couldn't rule out a lower magnetic state."]}, "run_times": ["r²SCAN+rVV10 relaxation of a bulk metal in the DFT code (1 atoms): 10 s on 8 vCPUs (AMD EPYC).", "r²SCAN+rVV10 relaxation of a clean slab (80 atoms): 2,589 s on 16 vCPUs (AMD EPYC).", "search for sites and paths on the learned potential PET-MAD-S v1.6.0 (81 atoms): 352 s on 8 vCPUs (Intel Xeon).", "r²SCAN+rVV10 single points that steer the search in the DFT code, 6 runs (81 atoms): 21 to 39 s each on one H100.", "search for sites and paths on the learned potential PET-OMAD-S v1.0.0, corrected to the DFT points so far, 2 runs (81 atoms): 199 to 202 s each on 8 vCPUs (Intel Xeon).", "r²SCAN+rVV10 points that settle a minimum, and its search for lower states, in the DFT code, 4 runs (81 atoms): 73 to 105 s each on one H100.", "r²SCAN+rVV10 points that settle a saddle, and its search for lower states, in the DFT code, 4 runs (81 atoms): 92 to 110 s each on one H100.", "r²SCAN+rVV10 single point of a clean slab, with the search for lower states, in the DFT code (80 atoms): 2,770 s on 16 vCPUs (Intel Xeon 6975P-C).", "r²SCAN+rVV10 states of a free atom in the DFT code (1 atoms): 54 s on 8 vCPUs (AMD EPYC).", "r²SCAN+rVV10 single points for the adatom's vibrations in the DFT code, 6 runs (81 atoms): 31 to 41 s each on one H100.", "PBEsol relaxation of a bulk metal in the DFT code (1 atoms): 7 s on 8 vCPUs (AMD EPYC).", "PBEsol relaxation of a clean slab, 2 runs (80 atoms): 91 to 442 s each on 16 vCPUs (AMD EPYC, Intel Xeon).", "PBEsol single point of a clean slab, with the search for lower states, in the DFT code (80 atoms): 520 s on 16 vCPUs (Intel Xeon).", "PBEsol states of a free atom in the DFT code (1 atoms): 24 s on 8 vCPUs (AMD EPYC).", "PBEsol points that settle a minimum, and its search for lower states, in the DFT code, 3 runs (81 atoms): 28 to 30 s each on one H100.", "PBEsol points that settle a saddle, and its search for lower states, in the DFT code, 4 runs (81 atoms): 32 to 41 s each on one H100.", "RPBE relaxation of a bulk metal in the DFT code (1 atoms): 8 s on 8 vCPUs (AMD EPYC).", "RPBE relaxation of a clean slab, 2 runs (80 atoms): 91 to 524 s each on 16 vCPUs (Intel Xeon, Intel Xeon 6975P-C).", "RPBE single point of a clean slab, with the search for lower states, in the DFT code (80 atoms): 491 s on 16 vCPUs (Intel Xeon).", "RPBE states of a free atom in the DFT code (1 atoms): 65 s on 8 vCPUs (AMD EPYC).", "RPBE points that settle a minimum, and its search for lower states, in the DFT code, 3 runs (81 atoms): 29 to 48 s each on one H100.", "RPBE points that settle a saddle, and its search for lower states, in the DFT code, 4 runs (81 atoms): 34 to 100 s each on one H100."]}